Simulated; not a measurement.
{"material": "amorphous Ga₂₉Sb₁₈Se₂₉S₂₄", "nominal_atomic_percent": {"Ga": 29.0, "S": 24.0, "Sb": 18.0, "Se": 29.0}, "how_its_cells_were_made": "A learned potential (a NEP) cooled 6 melts of about 100 atoms (starting temperature 1200 K) at 0.7 K/ps, under 0.3 GPa, and another, PET-MAD, annealed them. VASP, in r²SCAN+rVV10 without spin, then relaxed each glass's atoms and volume at 0 K. The melts were cooled under a load, which was chosen to bring six trial glasses near their measured densities. So fast a quench leaves more disorder than a real glass has, and the composition may really crystallise or unmix.", "cell": "Number 4 of 6. One cell's values scatter about the glass's.", "atoms_in_the_cell": {"Ga": 30, "S": 25, "Sb": 18, "Se": 30}, "structure": {"method": "A learned potential's quench, last relaxed in r²SCAN+rVV10 by our DFT code.", "cubic_cell_side_angstrom": 13.935, "positions_angstrom": {"Ga": [[0.11, 8.81, 0.39], [11.9, 13.72, 3.16], [10.98, 9.36, 8.2], [5.82, 7.92, 11.62], [1.32, 13.87, 8.15], [7.01, 2.62, 8.09], [11.08, 13.04, 13.34], [9.69, 7.58, 3.42], [1.41, 5.15, 0.84], [10.16, 3.04, 12.54], [1.99, 9.87, 3.53], [7.34, 4.53, 12.01], [3.92, 8.44, 0.94], [5.03, 0.29, 8.72], [10.55, 9.6, 0.41], [11.64, 5.97, 0.53], [6.32, 11.65, 10.15], [5.68, 10.54, 3.44], [4.06, 13.04, 2.28], [7.22, 7.19, 0.66], [7.44, 8.55, 5.97], [11.92, 10.41, 4.77], [12.3, 8.04, 11.28], [13.42, 2.41, 5.71], [0.35, 10.47, 7.02], [8.61, 0.83, 10.0], [5.21, 5.44, 6.87], [3.09, 2.5, 7.43], [3.45, 5.49, 12.43], [4.24, 7.28, 4.49]], "S": [[2.12, 9.84, 1.21], [6.38, 1.51, 10.09], [8.49, 12.34, 9.87], [8.85, 1.29, 7.75], [3.55, 6.22, 0.71], [8.3, 6.71, 4.99], [12.01, 11.07, 7.06], [5.52, 9.15, 13.47], [5.65, 12.15, 7.87], [10.89, 7.64, 13.1], [2.01, 11.75, 7.84], [6.0, 9.44, 9.88], [10.87, 0.59, 1.23], [0.43, 8.64, 12.09], [5.35, 8.35, 2.81], [11.17, 9.76, 10.37], [7.36, 10.55, 4.9], [12.25, 3.26, 7.58], [10.01, 5.71, 2.14], [11.67, 8.13, 4.55], [1.44, 1.28, 6.24], [0.26, 10.85, 4.73], [2.96, 1.11, 9.32], [11.58, 1.24, 5.0], [8.32, 3.35, 0.05]], "Sb": [[8.13, 12.18, 7.32], [7.35, 0.3, 4.12], [3.43, 9.4, 9.51], [4.97, 2.61, 1.18], [0.48, 6.39, 6.9], [0.1, 1.12, 12.1], [0.16, 11.54, 10.61], [0.81, 1.25, 1.05], [1.98, 3.32, 2.7], [13.7, 4.64, 9.13], [8.05, 3.02, 4.48], [6.61, 4.61, 2.59], [8.36, 13.28, 1.59], [10.22, 4.54, 6.4], [2.85, 11.02, 11.88], [10.79, 3.53, 3.61], [7.05, 1.2, 13.69], [11.59, 7.07, 6.99]], "Se": [[5.08, 3.78, 12.12], [1.95, 7.64, 4.26], [3.6, 11.56, 4.25], [5.24, 1.68, 6.65], [2.9, 13.81, 0.37], [13.69, 6.73, 1.63], [13.33, 13.91, 9.51], [4.65, 4.87, 4.5], [8.54, 9.5, 7.93], [10.44, 11.93, 3.79], [4.72, 12.81, 11.43], [7.89, 6.84, 11.83], [8.74, 9.14, 1.92], [1.3, 4.55, 12.45], [9.51, 11.31, 13.04], [12.54, 10.27, 1.47], [5.14, 7.93, 6.66], [4.92, 1.08, 3.42], [10.48, 0.81, 11.64], [12.13, 3.89, 13.47], [0.64, 8.52, 8.44], [11.69, 6.09, 9.9], [5.94, 11.8, 1.4], [3.07, 4.8, 7.85], [0.3, 13.47, 2.89], [9.04, 3.68, 10.52], [7.08, 4.97, 8.18], [13.46, 12.6, 13.0], [0.05, 4.22, 4.28], [3.94, 6.91, 10.51]]}}, "density": {"method": "The volume that VASP's r²SCAN+rVV10 gave after the learned potential's quench.", "known_error": "It was about 4% under the measured density in 32 chalcogenide glasses and films.", "g_per_cm3": 4.57}, "thermal_conductivity": {"method": "Calculated by the harmonic theory of Allen and Feldman, in r²SCAN+rVV10 without spin, by our plane-wave PAW DFT code. That relaxed the cell's atoms again at its volume, to 0.003 eV/Å, and found its force constants by perturbation theory, at 420 eV and Γ. They were interpolated to 4×4×4 wavevectors, with the long-ranged forces of the Born charges. A mode's diffusivity sums its couplings to the others by the heat flux, and we gave that sum's delta function a Gaussian's standard deviation of 0.47 meV, which is four spacings of the lower half of the modes. The modes have Bose–Einstein statistics, and the structure is frozen at every temperature. Anharmonicity, the long free paths of sound waves, any electrons' heat and a film's interfaces are left out.", "known_error": "It usually reads low, and it failed its check on changes. For about 35 chalcogenide glasses and films at room temperature, it gave a median of about 0.75 of the measured value, and 0.6 to 1.15 for eight in ten. Most bulk selenides read about 0.7, as did Ge₂Sb₂Te₅, the best-measured film, while one laboratory's films and two Te-rich glasses mostly read high. It followed the changes among bulk Ge–Ga–Se glasses, but among like tellurides it did worse than assuming none. Other temperatures are unchecked, and many such glasses soften or crystallise below 600 K.", "at_300_k_w_per_m_k": 0.203, "along_x_y_and_z_at_300_k_w_per_m_k": [0.208, 0.214, 0.187], "by_temperature_w_per_m_k": {"100 K": 0.172, "150 K": 0.188, "200 K": 0.196, "250 K": 0.2, "300 K": 0.203, "400 K": 0.205, "500 K": 0.206, "600 K": 0.207}}, "dielectric_response": {"method": "Perturbation theory in r²SCAN+rVV10 by our DFT code, on one shifted k-point, with the ions' part from the harmonic modes at Γ. One soft mode can dominate that part in a cell.", "known_error": "These weren't checked against measurements, and defect levels in a quenched cell's gap can inflate them. In 99 chalcogenide cells the electronic constant was a median 6% above that of a method in VASP, and the static one 9%. In this cell, the program warned that the k-points may be too few for this response.", "electronic_dielectric_constant": 9.12, "static_dielectric_constant": 24.6, "mean_born_charges_e": {"Ga": 2.64, "S": -2.21, "Sb": 1.78, "Se": -1.87}}, "run_times": ["r²SCAN+rVV10 relaxation, perturbation theory with a field and Allen–Feldman sums in our DFT code (103 atoms): 3,294 s on 16 vCPUs (AMD EPYC)."]}